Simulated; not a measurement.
{"formula": "ScCrO3", "space_group": "Pnma", "property": "surface energy and band edges", "of": {"face": "(1 2 1)", "termination": "O, with 2 O at 0.16 Å, O at 0.32 Å, O at 0.41 Å, Sc at 0.85 Å and Sc at 0.98 Å beneath it as cut"}, "method": {"name": "r²SCAN+U (U = 1 eV on Cr) on a slab, with HSE06 for the band edges that are marked so", "program": "dft", "known_error": "Magnets with a gap are untested, and on ten faces of other crystals ionisation energies were on average 0.8 eV too low in r²SCAN and 0.4 eV off in HSE06, and up to 1.7 and 1.1 too low. No slab in those tests had a U."}, "notes": ["Those differ slightly, which adds to the error of any difference between the runs, and can by itself fail a check.", "The slab was started in the crystal's magnetic order, and no other was tried at the face.", "The band edges are the crystal's own, and leave out the face's states in the gap.", "The moments are sizes, for each element's outermost atoms, however deep those lie. Each is within a sphere whose radius is about 0.4 of its atom's shortest bond, so a change in that bond at the face changes the value by that alone.", "The cut breaks 15.7 Sc–O (2.10 to 2.67 Å) and 10.5 Cr–O (1.96 to 2.00 Å) bonds per nm², for the two new faces together.", "With a U, the d or f electrons at a face may have several states, and no other was sought.", "The slab is bare and stoichiometric. A learned potential (PET-OMat) chose its cut and starting positions, from which r²SCAN+U relaxed it, with its middle held. A reconstruction may have been missed.", "The remaining notes are on the crystal's structure and ground state.", "In our tests on oxides, the gap in r²SCAN with a U missed measured ones by 0.5 eV on average, and was about as often too wide as too narrow.", "r²SCAN+U can choose the wrong magnetic order, or give one to a crystal that really has none."], "values": {"surface_energy_J_per_m2": 1.68, "ionisation_energy_eV": 6.2, "electron_affinity_eV": 3.31, "ionisation_energy_hse06_eV": 7.11, "electron_affinity_hse06_eV": 2.76, "gap_at_face_eV": 1.96, "filled_surface_states_above_valence_top_eV": 0.56, "empty_surface_states_below_conduction_bottom_eV": 0.38, "tensile_surface_stress_averaged_over_directions_N_per_m": 1.5, "outer_atoms_move_out_from_slab_middle_A": {"O": -0.08}, "moment_within_spheres_of_topmost_atoms_μB": {"Cr": 2.29}, "their_moment_within_spheres_in_the_crystal_μB": {"Cr": 2.36}}, "structure": {"cell": {"a": 5.359, "b": 7.403, "c": 5.026}, "sites": [["Sc", "4c", 0.0718, 0.25, 0.4748], ["Cr", "4a", 0, 0, 0], ["O", "4c", 0.4395, 0.25, 0.6388], ["O", "8d", 0.1911, 0.5701, 0.6847]], "relaxed_in": "r²SCAN+U (U = 1 eV on Cr)", "starting_structure": "a calculated one from the Materials Project", "slab": {"atoms": 120, "thickness_A": 15.6, "surface_cell": {"a": 7.35, "b": 10.43, "gamma": 92.6}}}, "ground_state": {"method": "r²SCAN+U", "program": "dft", "energy_above_hull_meV_per_atom": 23, "magnetic_order": "antiferromagnetic"}, "run_times": {"this_property": ["The learned potential PET-OMat, first guess at the structure, which DFT may not use (20 atoms): 11 s on 4 vCPUs (AMD EPYC).", "The learned potential PET-OMat, screening and relaxations of candidate slabs, 5 runs: from 96 s (at most 96 atoms, 1 face) to 7.0 min (at most 200 atoms, 3 faces) on 16 vCPUs, summing to 17 min.", "r²SCAN+U relaxation in a fixed cell, 8 runs (spin-polarised, cell with vacuum): from 59 s (40 atoms, 12 k-points, 6 steps) to 3.0 min (120 atoms, 6 k-points, 5 steps) on 16 vCPUs, summing to 14 min.", "r²SCAN+U single point, 14 runs (spin-polarised): from 24 s (40 atoms, 6 k-points, cell with vacuum) to 2.5 min (60 atoms, 16 k-points, cell with vacuum) on 16 vCPUs, summing to 17 min.", "r²SCAN+U single point, 4 runs (20 atoms, spin-polarised): from 23 s (4×4×4 k-mesh) to 38 s (60 k-points) on 4 vCPUs (AMD EPYC), summing to 1.9 min.", "r²SCAN+U single point with band energies, 4 runs (spin-polarised, cell with vacuum): from 1.7 min (60 atoms, 12 k-points, bands at 22 k-points) to 4.6 min (80 atoms, 12 k-points, bands at 22 k-points) on 16 vCPUs (AMD EPYC), summing to 14 min.", "r²SCAN+U single point with band energies (20 atoms, 32 k-points, bands at 1 k-point, spin-polarised): 16 s on 4 vCPUs (AMD EPYC).", "HSE06 single point with band energies (20 atoms, 32 k-points, bands at 1 k-point, spin-polarised): 46 s on 16 vCPUs (AMD EPYC).", "HSE06 single point (80 atoms, 4 k-points, spin-polarised, cell with vacuum): 70 min on 32 vCPUs (AMD EPYC).", "HSE06 single point, 3 runs (6 k-points, spin-polarised, cell with vacuum): from 16 min (40 atoms) to 57 min (60 atoms) on 16 vCPUs (AMD EPYC), summing to 2.0 h.", "r²SCAN+U single point (60 atoms, 121 k-points, spin-polarised, cell with vacuum): 49 min on 32 vCPUs (AMD EPYC).", "Together these used 113 vCPU-hours.", "These runs were for 5 cuts of its faces together."]}}